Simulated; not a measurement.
{"title": "Diffusion of Ru through Zr, by vacancies", "series": ["Guests in Zr, on the host's site", "Ru in elemental metals, on the host's site"], "method": "Plane-wave PAW DFT in our DFT code, in a neutral periodic cell of the ideal crystal, of fixed size, at 0 K, with no zero-point energy or spin–orbit coupling. The learned potential PET-MAD-S 1.6 proposed starting structures, and gives none of the values. r²SCAN relaxed them with quicker settings: a 2×2×2 k-mesh, a smearing of 0.2 eV, coarser grids, larger cores for a host's late metals, and plane waves that fade out around 390 eV. r²SCAN's energies are single points at those structures, on a 5×5×4 mesh (interpolated from a coarser one) with that cutoff at 450 eV and a search for lower electronic and magnetic states, and are extrapolated from a smearing of 0.1 eV to none. PBEsol, RPBE and optB86b-vdW gave single points on the coarse mesh, with spin only where r²SCAN has moments and with those structures stretched to each one's own lattice, and take r²SCAN's correction for the mesh.", "search": "The potential found 13 forms and tried 62 paths between them. r²SCAN then made 19 relaxations, screened the saddles that could matter by single points, and made 18 climbing-image elastic bands, from bent starts. No saddle's vibrations were calculated. The search allows one vacancy, within 5.8 Å of the guest, and at most one host atom on a wrong site, so it leaves out clusters of vacancies. This is diffusion through the perfect lattice, while in a real film grain boundaries are often much faster.", "definitions": "The migration barrier is the highest saddle of the lowest path found on which the guest can travel without end, over the defect's lowest form. The pair has to travel as a whole, so the vacancy must also get round the guest, or leave it and come back. A binding energy is positive where the two attract. The activation energies are the highest saddle over the lone guest on its site, with and without the cost of making the vacancy, and hold at low temperature while few guests are paired. But where a vacancy costs less than the binding energy, most guests on these sites are paired in equilibrium, so the one with equilibrium vacancies counts from the pair, and equals the migration barrier. Clusters aren't allowed for. A guest that prefers another sort of site has to pay that difference too. A removed host atom joins the host. A relaxation volume is by how much the defect would swell the crystal at a fixed shape (which the bulk modulus also assumes), and directions are on the conventional cell's three axes.", "known_errors": "Against measurements, the main method's activation energies were 7% off on average (0.23 eV, and at worst 32% too low, for Pt in Pt) for self-diffusion in 9 metals, and 6% off on average (0.22 eV, and at worst 17% too high, for Al in Zr) for 14 solutes in Ni, W, Ti and Zr. Differences between guests in one host were off by 0.28 eV, which is 74% of their mean size, and 10 of the 11 over 0.3 eV had the right sign. That misses our mark for the differences. The barrier wasn't checked apart from the other terms. In tests, a final mesh 1.6 times as dense moved 9 barriers by 0.01 eV on average (0.4% of their size, and 0.03 eV at most), and 21 vacancies' formation energies by 0.03 eV on average (1.4% of their size, and 0.13 eV at most). Cells of twice the size moved 14 barriers by 0.09 eV on average (3.0% of their size, and 0.39 eV at most), and 12 vacancies' formation energies by 0.07 eV on average (2.3% of their size, and 0.29 eV at most). VASP in our DFT code's place moved 7 barriers by 0.01 eV on average (0.3% of their size, and 0.02 eV at most), and 4 vacancies' formation energies by 0.01 eV on average (0.3% of their size, and 0.02 eV at most). The search can miss a lower path or form. Of 53 routes that a test searched again, twice as hard and with other potentials, 4 ended with a saddle or a resting form over 0.1 eV lower, and 2 with one that much higher, by up to 23% of the barrier. Binding energies are less sure in proportion. The denser mesh moved 7 of them by 0.03 eV on average (9% of their size, and 0.06 eV at most), and the larger cells moved 10 by 0.04 eV (10%, and 0.14 eV at most).", "host": {"name": "Zr", "structure": "hexagonal close-packed", "space_group": "P6_3/mmc (194)", "r²SCAN lattice constants, Å": [3.245, 3.245, 5.155], "r²SCAN bulk modulus, GPa": 95, "supercell": "96 sites, at least 12.98 Å from their images"}, "values": {"migration barrier, eV": {"r²SCAN": 0.9, "PBEsol": 0.96, "RPBE": 0.76, "optB86b-vdW": 0.91}, "vacancy's formation energy, eV": {"r²SCAN": 2.29, "PBEsol": 2.18, "RPBE": 2.05, "optB86b-vdW": 2.17}, "activation energy with equilibrium vacancies, eV": {"r²SCAN": 2.94, "PBEsol": 2.83, "RPBE": 2.62, "optB86b-vdW": 2.79}, "binding energy of the lowest pair, eV": {"r²SCAN": 0.25, "PBEsol": 0.31, "RPBE": 0.19, "optB86b-vdW": 0.28}, "activation energy at a fixed concentration of vacancies, eV": {"r²SCAN": 0.65, "PBEsol": 0.65, "RPBE": 0.57, "optB86b-vdW": 0.63}, "the path's highest hop that moves the guest": {"in which": "the guest moves 3.23 Å", "its top over the lowest pair, eV": {"r²SCAN": 0.9, "PBEsol": 0.96, "RPBE": 0.76, "optB86b-vdW": 0.91}}, "directions": "That barrier is for travel within the (0 0 1) plane or any equivalent. No way in all three dimensions was established. A vacancy that goes further than 5.8 Å from the guest wasn't tried, and might open more directions at that barrier.", "agreement": "r²SCAN, PBEsol, RPBE and optB86b-vdW put the migration barrier from 0.76 to 0.96 eV, a spread of 22% of r²SCAN's value."}, "rates": {"about": "Each is log₁₀ of a rate in s⁻¹, as ν exp(−E/kT) with that functional's energy. ν is 2 THz, the frequency in a sine-shaped well of the limiting hop's r²SCAN height, length and mass. That leaves out the entropy and the number of equivalent hops, which can add two or more decades, and an error of 0.1 eV is 0.75 decades at 400 °C.", "one pair's passages over the highest saddle": {"100 °C": {"r²SCAN": 0.2, "PBEsol": -0.6, "RPBE": 2.1, "optB86b-vdW": -0.0}, "400 °C": {"r²SCAN": 5.6, "PBEsol": 5.1, "RPBE": 6.6, "optB86b-vdW": 5.5}, "800 °C": {"r²SCAN": 8.1, "PBEsol": 7.8, "RPBE": 8.8, "optB86b-vdW": 8.0}}, "one guest atom's, with equilibrium vacancies": {"100 °C": {"r²SCAN": -27.4, "PBEsol": -25.9, "RPBE": -23.1, "optB86b-vdW": -25.4}, "400 °C": {"r²SCAN": -9.7, "PBEsol": -8.8, "RPBE": -7.3, "optB86b-vdW": -8.6}, "800 °C": {"r²SCAN": -1.5, "PBEsol": -1.0, "RPBE": -0.0, "optB86b-vdW": -0.8}}}, "the lowest form, in r²SCAN": {"form": "The guest is on a site of Zr, 0.64 Å from its centre. Empty site: Zr (3.6 Å from the guest).", "guest's nearest atoms' distances, Å": {"Zr": [2.74, 2.74, 2.84, 2.85, 2.89, 2.9, 3.41, 3.43, 3.43, 3.43, 3.54]}, "guest's moment, μB": 0.0, "relaxation volume, Å³": -24.9, "atoms around the guest (x y z from it, Å)": "Zr -1.11 2.51 0.03; Zr -2.73 -0.30 0.03; Zr 0.79 1.35 2.37; Zr -0.78 -1.36 2.38; Zr -0.96 -1.26 -2.42; Zr 0.62 1.46 -2.42; Zr 1.86 -2.85 0.17; Zr 3.42 -0.18 0.16; Zr -1.13 -3.23 -0.01; Zr 2.23 2.60 -0.01"}, "the highest saddle, in r²SCAN": {"on a hop in which": "the guest moves 3.23 Å", "guest's nearest atoms' distances, Å": {"Zr": [2.49, 2.62, 2.75, 2.8]}, "guest's moment, μB": 0.0, "relaxation volume, Å³": -17.9, "atoms around the guest (x y z from it, Å)": "Zr 0.06 2.40 0.66; Zr 0.06 -1.58 -2.09; Zr -1.53 1.20 -1.94; Zr 1.65 1.20 -1.91; Zr 0.06 -3.31 0.52; Zr 0.07 -1.50 3.02; Zr -1.57 1.30 3.16; Zr 1.71 1.31 3.16"}, "path": {"about": "Energies here are r²SCAN's with the quicker settings, over form A, which is the lowest with the final ones. These hops can be repeated without end, and each round advances the guest by 3.24 Å along [1 1 0] on average.", "forms": {"A": {"energy, eV": 0.0, "form": "The guest is on a site of Zr, 0.64 Å from its centre. Empty site: Zr (3.6 Å from the guest)."}, "B": {"energy, eV": 0.03, "form": "The guest lies off the sites, 0.72 Å from the nearest. Empty or shared sites: Zr (0.7 Å from the guest), Zr (3.3 Å from the guest), Zr (3.9 Å from the guest). An atom of Zr lies off the sites, 2.62 Å from the guest."}}, "hops": [{"from": "A", "to": "B", "in which": "an atom of Zr moves 2.89 Å and an atom of Zr moves 1.82 Å", "top, eV": 0.12}, {"from": "B", "to": "B", "in which": "the guest moves 3.23 Å", "top, eV": 0.93}, {"from": "B", "to": "A", "in which": "an atom of Zr moves 2.89 Å and an atom of Zr moves 1.82 Å", "top, eV": 0.12}]}, "run_times": ["r²SCAN relaxation of the perfect supercell, in our DFT code (96 atoms): 91 s on 16 vCPUs (AMD EPYC).", "r²SCAN single points at the full cutoff, on the fine mesh with a search for lower electronic states, and on the coarse mesh, in our DFT code, 7 runs (95 to 96 atoms): 769 to 3,604 s each on 16 vCPUs (AMD EPYC, Intel Xeon).", "single points in PBEsol, RPBE, optB86b-vdW, in our DFT code, 4 runs (95 to 96 atoms): 165 to 1,912 s each on 8 vCPUs (AMD EPYC, Intel Xeon).", "relaxations of a reference crystal or molecule in each functional, in our DFT code, 4 runs (2 atoms): 6 to 15 s each on 8 vCPUs (AMD EPYC).", "a search for forms and paths with the learned potential PET-MAD-S 1.6, which only proposes structures (95 atoms): 1,166 s on 8 vCPUs (AMD EPYC).", "a stretch of the search for the lowest path, which is many r²SCAN relaxations and elastic bands, in our DFT code, 8 runs (95 atoms): 4 to 5,537 s each on 16 vCPUs (AMD EPYC, Intel Xeon).", "a search for single sites' forms with the learned potential PET-MAD-S 1.6, which only proposes structures, 2 runs (95 to 96 atoms): 105 to 129 s each on 4 vCPUs (AMD EPYC).", "r²SCAN relaxations of one site, in our DFT code, 2 runs (95 to 96 atoms): 86 to 846 s each on 8 vCPUs (AMD EPYC)."]}